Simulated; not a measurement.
{"material": "amorphous La₀.₆Al₀.₄O₁.₅ on Ge", "family": "amorphous insulators on silicon, germanium and other cubic channels", "design": {"channel": "Ge", "host": "La", "guest": "Al", "share": 0.4, "nitrogen": 0}, "what": "one periodic stack of amorphous La₀.₆Al₀.₄O₁.₅ and Ge(001), with two interfaces", "formula": "Al20La30Ge88O91", "method": "A stack is periodic, with two abrupt interfaces on Ge(001), and has no native oxide, interlayer, hydrogen or fixed charge. The insulator has just enough extra anions to take the electrons of the faces' cut bonds. The insulator was melted and quenched between the faces by the learned potential PET-MAD, with every mass set to 25 u, under restraints that keep the channel whole, its back bonds free of anions, the anions apart and the film unpolarised. Then r²SCAN relaxed it for up to about eight steps at one k-point, with the channel's inner planes held, and lined up the two sides by the potentials at their atoms. The insulator's edges are medians over 6 cells of the glass alone, which PET-MAD quenched and r²SCAN relaxed. They are from PBE0 with 1/ε∞ of exact exchange, in one snapshot of PET-MAD's zero-point and 300 K vibrations. The channel's edges are HSE06's at r²SCAN's lattice, with the valence edge raised as spin–orbit coupling raises r²SCAN's. The code is our DFT code, but for the channel's lattice and spin–orbit shift and the glass's ε∞, which are VASP's.", "check_against_measurements": {"summary": "This method failed its check, against internal photoemission from one group on 12 channels and photoemission from seven groups on silicon. Between channels, a change in the insulator's conduction edge over the channel's valence edge was 0.68 eV off (root mean square), where 0.5 was allowed and predicting no change gives 0.70. A change of insulator was 0.69 eV off for electrons, against 0.64, and 0.87 for holes, against 0.92. Without silica, both were about twice as far off as predicting no change. Against internal photoemission, the conduction edges of insulators other than silica lay 0.5 eV too low on silicon, on average, and 0.5 eV too high on germanium. Barriers for holes were 0.7 eV too high on average, and Al₂O₃'s and HfO₂'s on silicon 0.9 to 2.3 eV too high. Nine of the alloy channels weren't compared, SiGe among them. The channel's gap, which the barrier for electrons subtracts, is unchecked, as are the density, the permittivity and the bonds.", "properties": {}}, "caveats": ["The potential feels no long-range field, and it sets where the ions near the interface end up, and so the interface's dipole. Melting eight pairs again in r²SCAN moved their mean barriers by up to 0.7 eV, and the standard errors leave that out.", "A stack has a gap if r²SCAN gives it over 0.3 eV at its one k-point. The others are averaged in, and the mean is unsound if they are the majority.", "By our own rule, a cell is partly crystallised if its cations' strongest Bragg peak is over half a perfect crystal's. Glassy ones have 0.15 to 0.4 of it, and some lie between.", "The hybrid's gaps of these glasses can miss those of real films by about 2 eV either way. Silica's is 9.9 eV against a measured 8.9 (Afanas'ev and Stesmans, 2000)."], "against_photoemission": "This very pair wasn't compared. In the check's Hf₂La₂O₇ on Ge, the insulator's conduction edge over the channel's valence edge is 0.71 eV above one group's measured value, and the barrier for holes is 0.65 eV below what follows from that group's gap of the insulator. This design may miss by another amount.", "this_stack": {"electron_barrier_ev": 2.91, "hole_barrier_ev": 2.44, "r2scan_gap_at_one_k_point_ev": 0.745}, "mean_of_all_stacks": {"electron_barrier_ev": 3.033, "hole_barrier_ev": 2.317, "percent_with_a_gap": 90.0}, "partly_crystallised": false, "strongest_bragg_peak_of_the_cations": 0.169, "mean_atom_of_the_channel_faces": {"bonds_to_insulator_anions": 1.938, "bonds_to_insulator_cations": 0.062, "bonds_along_the_face": 0.125, "share_with_under_four_bonds": 0.0}, "largest_force_left_ev_angstrom": 0.962, "quench_ps": 14.4, "structure_from_learned_potential": {"lattice_angstrom": [[11.361, 0.0, 0.0], [0.0, 11.361, 0.0], [0.0, 0.0, 33.213]], "sites_fractional": [["Ge", 0.0215, 0.023, 0.4244], ["Ge", 0.2366, 0.2305, 0.425], ["Ge", 0.9813, 0.4818, 0.4226], ["Ge", 0.2815, 0.7893, 0.4319], ["Ge", 0.4951, 0.0006, 0.4327], ["Ge", 0.7698, 0.2651, 0.4397], ["Ge", 0.5663, 0.5651, 0.4265], ["Ge", 0.7269, 0.72, 0.4201], ["Ge", 0.1283, 0.3734, 0.3834], ["Ge", 0.3825, 0.1255, 0.3846], ["Ge", 0.1358, 0.8816, 0.3846], ["Ge", 0.3865, 0.6361, 0.39], ["Ge", 0.6362, 0.3798, 0.389], ["Ge", 0.8744, 0.1377, 0.3862], ["Ge", 0.6278, 0.8844, 0.3866], ["Ge", 0.8761, 0.6233, 0.3797], ["Ge", 0.0012, 0.2515, 0.3413], ["Ge", 0.2562, 0.0039, 0.3413], ["Ge", 0.0075, 0.7548, 0.3426], ["Ge", 0.2573, 0.507, 0.3451], ["Ge", 0.5059, 0.257, 0.3444], ["Ge", 0.755, 0.006, 0.3437], ["Ge", 0.5026, 0.7573, 0.3429], ["Ge", 0.7494, 0.497, 0.3404], ["Ge", 0.125, 0.125, 0.2993], ["Ge", 0.375, 0.375, 0.2993], ["Ge", 0.125, 0.625, 0.2993], ["Ge", 0.375, 0.875, 0.2993], ["Ge", 0.625, 0.125, 0.2993], ["Ge", 0.875, 0.375, 0.2993], ["Ge", 0.625, 0.625, 0.2993], ["Ge", 0.875, 0.875, 0.2993], ["Ge", 0.0, 0.0, 0.2565], ["Ge", 0.25, 0.25, 0.2565], ["Ge", 0.0, 0.5, 0.2565], ["Ge", 0.25, 0.75, 0.2565], ["Ge", 0.5, 0.0, 0.2565], ["Ge", 0.75, 0.25, 0.2565], ["Ge", 0.5, 0.5, 0.2565], ["Ge", 0.75, 0.75, 0.2565], ["Ge", 0.125, 0.375, 0.2138], ["Ge", 0.375, 0.125, 0.2138], ["Ge", 0.125, 0.875, 0.2138], ["Ge", 0.375, 0.625, 0.2138], ["Ge", 0.625, 0.375, 0.2138], ["Ge", 0.875, 0.125, 0.2138], ["Ge", 0.625, 0.875, 0.2138], ["Ge", 0.875, 0.625, 0.2138], ["Ge", 0.0, 0.25, 0.171], ["Ge", 0.25, 0.0, 0.171], ["Ge", 0.0, 0.75, 0.171], ["Ge", 0.25, 0.5, 0.171], ["Ge", 0.5, 0.25, 0.171], ["Ge", 0.75, 0.0, 0.171], ["Ge", 0.5, 0.75, 0.171], ["Ge", 0.75, 0.5, 0.171], ["Ge", 0.125, 0.125, 0.1283], ["Ge", 0.375, 0.375, 0.1283], ["Ge", 0.125, 0.625, 0.1283], ["Ge", 0.375, 0.875, 0.1283], ["Ge", 0.625, 0.125, 0.1283], ["Ge", 0.875, 0.375, 0.1283], ["Ge", 0.625, 0.625, 0.1283], ["Ge", 0.875, 0.875, 0.1283], ["Ge", 0.9995, 0.0005, 0.0839], ["Ge", 0.2468, 0.2549, 0.0859], ["Ge", 0.0035, 0.496, 0.0822], ["Ge", 0.2513, 0.7503, 0.0838], ["Ge", 0.5016, 0.9974, 0.0829], ["Ge", 0.7545, 0.2439, 0.0838], ["Ge", 0.4979, 0.5023, 0.088], ["Ge", 0.7548, 0.745, 0.0833], ["Ge", 0.139, 0.3812, 0.0378], ["Ge", 0.3629, 0.1237, 0.0445], ["Ge", 0.1216, 0.8725, 0.0408], ["Ge", 0.3819, 0.6247, 0.0431], ["Ge", 0.616, 0.3704, 0.048], ["Ge", 0.8811, 0.1229, 0.0371], ["Ge", 0.6344, 0.8738, 0.0397], ["Ge", 0.8767, 0.6146, 0.0375], ["Ge", 0.0277, 0.239, 0.996], ["Ge", 0.23, 0.0165, 0.9987], ["Ge", 0.9939, 0.7553, 0.9956], ["Ge", 0.2856, 0.4959, 0.9939], ["Ge", 0.4716, 0.2676, 0.006], ["Ge", 0.7777, 0.9713, 0.994], ["Ge", 0.5264, 0.7268, 0.9999], ["Ge", 0.7221, 0.4937, 0.0011], ["La", 0.2154, 0.2027, 0.5361], ["O", 0.0265, 0.2229, 0.514], ["O", 0.9365, 0.1052, 0.9068], ["O", 0.7913, 0.7952, 0.7275], ["O", 0.7771, 0.8322, 0.805], ["O", 0.7264, 0.0053, 0.946], ["O", 0.1225, 0.0403, 0.6753], ["O", 0.6266, 0.6095, 0.9819], ["La", 0.8937, 0.3453, 0.8947], ["O", 0.5909, 0.9486, 0.7762], ["La", 0.4335, 0.0739, 0.7659], ["La", 0.0314, 0.1083, 0.7439], ["O", 0.1979, 0.3455, 0.6535], ["La", 0.5882, 0.3178, 0.837], ["O", 0.0001, 0.5515, 0.743], ["La", 0.391, 0.1152, 0.905], ["O", 0.4156, 0.4893, 0.7088], ["O", 0.5419, 0.4888, 0.8044], ["O", 0.7982, 0.1442, 0.4728], ["O", 0.2777, 0.8785, 0.7039], ["O", 0.1183, 0.1129, 0.9707], ["O", 0.7213, 0.4053, 0.9567], ["La", 0.588, 0.7378, 0.6242], ["La", 0.9278, 0.4067, 0.7879], ["O", 0.2849, 0.5809, 0.9506], ["Al", 0.9912, 0.0545, 0.6449], ["O", 0.7464, 0.4822, 0.8752], ["La", 0.9405, 0.0484, 0.5312], ["O", 0.713, 0.22, 0.9015], ["O", 0.1112, 0.3945, 0.5677], ["Al", 0.7826, 0.0821, 0.9047], ["O", 0.298, 0.2847, 0.4697], ["Al", 0.2596, 0.7476, 0.6242], ["O", 0.4797, 0.7593, 0.9509], ["O", 0.2725, 0.4439, 0.7917], ["O", 0.5487, 0.5605, 0.48], ["O", 0.9778, 0.5382, 0.6382], ["O", 0.3468, 0.1364, 0.5899], ["O", 0.8325, 0.2695, 0.7384], ["O", 0.7853, 0.7434, 0.4685], ["Al", 0.8037, 0.2382, 0.6877], ["O", 0.1704, 0.7514, 0.8022], ["O", 0.924, 0.92, 0.6592], ["O", 0.4877, 0.75, 0.6898], ["O", 0.2174, 0.7545, 0.4779], ["O", 0.8829, 0.8603, 0.9769], ["O", 0.5844, 0.0466, 0.6047], ["O", 0.878, 0.3812, 0.4474], ["La", 0.0004, 0.7469, 0.4912], ["O", 0.7224, 0.0387, 0.5353], ["La", 0.562, 0.8522, 0.8443], ["Al", 0.3856, 0.636, 0.6979], ["O", 0.9288, 0.6697, 0.8567], ["O", 0.4222, 0.6865, 0.8688], ["O", 0.5414, 0.0803, 0.4745], ["Al", 0.7535, 0.1917, 0.7761], ["O", 0.5357, 0.8459, 0.5502], ["O", 0.6671, 0.9081, 0.6633], ["Al", 0.646, 0.5678, 0.7755], ["O", 0.3102, 0.6242, 0.6517], ["La", 0.9933, 0.3378, 0.6228], ["La", 0.6687, 0.3802, 0.5978], ["La", 0.2091, 0.2747, 0.8238], ["O", 0.8816, 0.6229, 0.5396], ["O", 0.0877, 0.2968, 0.7576], ["La", 0.3217, 0.8613, 0.5348], ["La", 0.2687, 0.4835, 0.5974], ["Al", 0.2359, 0.8093, 0.7536], ["O", 0.3136, 0.971, 0.9575], ["O", 0.6765, 0.1576, 0.6829], ["O", 0.3946, 0.8894, 0.4522], ["O", 0.1953, 0.1445, 0.8864], ["O", 0.0564, 0.7244, 0.9489], ["Al", 0.6795, 0.8265, 0.7633], ["La", 0.9573, 0.411, 0.52], ["La", 0.5464, 0.3391, 0.7098], ["La", 0.291, 0.7778, 0.9245], ["O", 0.0312, 0.3575, 0.8447], ["O", 0.6569, 0.3009, 0.4773], ["Al", 0.6599, 0.1485, 0.5033], ["O", 0.6731, 0.5021, 0.7288], ["O", 0.5825, 0.71, 0.7785], ["La", 0.2985, 0.1678, 0.6576], ["Al", 0.0866, 0.0756, 0.9161], ["O", 0.843, 0.3442, 0.5724], ["Al", 0.8383, 0.966, 0.8201], ["O", 0.7403, 0.8256, 0.5812], ["O", 0.0158, 0.116, 0.5981], ["O", 0.3881, 0.9362, 0.8764], ["O", 0.9815, 0.9165, 0.8318], ["O", 0.9349, 0.1725, 0.6738], ["La", 0.3689, 0.6147, 0.8035], ["Al", 0.6468, 0.9455, 0.5671], ["La", 0.85, 0.5543, 0.6926], ["O", 0.3644, 0.2393, 0.7205], ["La", 0.967, 0.7351, 0.7851], ["O", 0.1137, 0.9245, 0.9047], ["O", 0.2457, 0.6934, 0.5751], ["O", 0.5233, 0.3738, 0.902], ["O", 0.4638, 0.0245, 0.6831], ["Al", 0.4095, 0.8805, 0.6775], ["O", 0.0835, 0.8608, 0.7363], ["O", 0.3424, 0.89, 0.7834], ["O", 0.2869, 0.6654, 0.7379], ["O", 0.2099, 0.0083, 0.5274], ["O", 0.985, 0.3203, 0.9551], ["O", 0.6152, 0.5712, 0.5842], ["La", 0.1982, 0.9394, 0.8347], ["Al", 0.6028, 0.045, 0.659], ["La", 0.4708, 0.3682, 0.4971], ["O", 0.9941, 0.8493, 0.5479], ["O", 0.784, 0.3688, 0.6597], ["O", 0.1858, 0.0933, 0.7896], ["O", 0.3784, 0.3721, 0.981], ["O", 0.1247, 0.7972, 0.6429], ["O", 0.0363, 0.5463, 0.4662], ["O", 0.5711, 0.2263, 0.5456], ["Al", 0.4952, 0.1716, 0.5891], ["O", 0.7883, 0.7078, 0.6515], ["Al", 0.7991, 0.8454, 0.6777], ["O", 0.417, 0.1816, 0.8371], ["La", 0.558, 0.5801, 0.9092], ["La", 0.2106, 0.4358, 0.7245], ["Al", 0.6236, 0.3033, 0.934], ["La", 0.9458, 0.729, 0.601], ["La", 0.6864, 0.6838, 0.5276], ["O", 0.1377, 0.1188, 0.4411], ["O", 0.601, 0.2138, 0.7689], ["O", 0.7503, 0.9953, 0.8627], ["La", 0.9338, 0.8252, 0.8995], ["O", 0.785, 0.2793, 0.8188], ["O", 0.9781, 0.9446, 0.4666], ["O", 0.8455, 0.067, 0.7802], ["O", 0.5092, 0.2716, 0.6308], ["Al", 0.7847, 0.6147, 0.8513], ["O", 0.6826, 0.7122, 0.8745], ["O", 0.787, 0.579, 0.7988], ["O", 0.5392, 0.2037, 0.9629], ["O", 0.3672, 0.3792, 0.5517], ["Al", 0.1279, 0.8863, 0.6856], ["O", 0.3768, 0.8508, 0.6262]]}, "structure_after_r2scan": {"lattice_angstrom": [[11.361, 0.0, 0.0], [0.0, 11.361, 0.0], [0.0, 0.0, 33.213]], "sites_fractional": [["Ge", 0.024, 0.0163, 0.4292], ["Ge", 0.2288, 0.2294, 0.4245], ["Ge", 0.979, 0.4805, 0.4234], ["Ge", 0.2776, 0.7933, 0.4353], ["Ge", 0.4853, 0.0066, 0.4317], ["Ge", 0.7401, 0.2903, 0.4402], ["Ge", 0.5583, 0.569, 0.4263], ["Ge", 0.7215, 0.7204, 0.4208], ["Ge", 0.1209, 0.3711, 0.3835], ["Ge", 0.3741, 0.1264, 0.384], ["Ge", 0.1322, 0.88, 0.3846], ["Ge", 0.3774, 0.638, 0.3904], ["Ge", 0.6219, 0.3858, 0.3869], ["Ge", 0.8738, 0.1159, 0.3905], ["Ge", 0.6217, 0.8849, 0.3884], ["Ge", 0.8741, 0.6248, 0.3815], ["Ge", 0.9918, 0.2449, 0.3432], ["Ge", 0.2524, 0.002, 0.3409], ["Ge", 0.0043, 0.7529, 0.3424], ["Ge", 0.2528, 0.5045, 0.3449], ["Ge", 0.5015, 0.2531, 0.3433], ["Ge", 0.7501, 0.0017, 0.3442], ["Ge", 0.4992, 0.7564, 0.3435], ["Ge", 0.75, 0.4976, 0.3407], ["Ge", 0.125, 0.125, 0.2993], ["Ge", 0.375, 0.375, 0.2993], ["Ge", 0.125, 0.625, 0.2993], ["Ge", 0.375, 0.875, 0.2993], ["Ge", 0.625, 0.125, 0.2993], ["Ge", 0.875, 0.375, 0.2993], ["Ge", 0.625, 0.625, 0.2993], ["Ge", 0.875, 0.875, 0.2993], ["Ge", 0.0, 0.0, 0.2565], ["Ge", 0.25, 0.25, 0.2565], ["Ge", 0.0, 0.5, 0.2565], ["Ge", 0.25, 0.75, 0.2565], ["Ge", 0.5, 0.0, 0.2565], ["Ge", 0.75, 0.25, 0.2565], ["Ge", 0.5, 0.5, 0.2565], ["Ge", 0.75, 0.75, 0.2565], ["Ge", 0.125, 0.375, 0.2138], ["Ge", 0.375, 0.125, 0.2138], ["Ge", 0.125, 0.875, 0.2138], ["Ge", 0.375, 0.625, 0.2138], ["Ge", 0.625, 0.375, 0.2138], ["Ge", 0.875, 0.125, 0.2138], ["Ge", 0.625, 0.875, 0.2138], ["Ge", 0.875, 0.625, 0.2138], ["Ge", 0.0, 0.25, 0.171], ["Ge", 0.25, 0.0, 0.171], ["Ge", 0.0, 0.75, 0.171], ["Ge", 0.25, 0.5, 0.171], ["Ge", 0.5, 0.25, 0.171], ["Ge", 0.75, 0.0, 0.171], ["Ge", 0.5, 0.75, 0.171], ["Ge", 0.75, 0.5, 0.171], ["Ge", 0.125, 0.125, 0.1283], ["Ge", 0.375, 0.375, 0.1283], ["Ge", 0.125, 0.625, 0.1283], ["Ge", 0.375, 0.875, 0.1283], ["Ge", 0.625, 0.125, 0.1283], ["Ge", 0.875, 0.375, 0.1283], ["Ge", 0.625, 0.625, 0.1283], ["Ge", 0.875, 0.875, 0.1283], ["Ge", 0.9981, 0.0012, 0.0849], ["Ge", 0.2454, 0.2561, 0.0866], ["Ge", 0.0016, 0.496, 0.0826], ["Ge", 0.2502, 0.7512, 0.0851], ["Ge", 0.4998, 0.9969, 0.0841], ["Ge", 0.7541, 0.2442, 0.0851], ["Ge", 0.4968, 0.5028, 0.0887], ["Ge", 0.7532, 0.744, 0.0838], ["Ge", 0.1353, 0.3793, 0.0381], ["Ge", 0.359, 0.1214, 0.046], ["Ge", 0.1197, 0.8721, 0.0425], ["Ge", 0.3782, 0.6252, 0.0446], ["Ge", 0.6138, 0.3676, 0.0498], ["Ge", 0.8778, 0.123, 0.0385], ["Ge", 0.629, 0.8708, 0.0409], ["Ge", 0.8713, 0.6114, 0.0377], ["Ge", 0.0207, 0.2387, 0.9973], ["Ge", 0.223, 0.0179, 0.0003], ["Ge", 0.9903, 0.7548, 0.9987], ["Ge", 0.2852, 0.4948, 0.9956], ["Ge", 0.4698, 0.2631, 0.009], ["Ge", 0.7743, 0.9691, 0.9979], ["Ge", 0.5204, 0.7255, 0.0007], ["Ge", 0.7114, 0.4915, 0.002], ["La", 0.1939, 0.2044, 0.5331], ["O", 0.9989, 0.2081, 0.5145], ["O", 0.9242, 0.1008, 0.9104], ["O", 0.7686, 0.7877, 0.73], ["O", 0.756, 0.8242, 0.8082], ["O", 0.7202, 0.0018, 0.9505], ["O", 0.106, 0.0402, 0.6782], ["O", 0.6145, 0.6048, 0.9828], ["La", 0.879, 0.3405, 0.8955], ["O", 0.5714, 0.9437, 0.7804], ["La", 0.4119, 0.0706, 0.768], ["La", 0.0096, 0.105, 0.7455], ["O", 0.178, 0.3407, 0.6529], ["La", 0.5717, 0.3135, 0.8384], ["O", 0.9727, 0.5515, 0.7438], ["La", 0.3753, 0.1189, 0.9044], ["O", 0.4014, 0.4874, 0.7092], ["O", 0.5232, 0.4914, 0.8118], ["O", 0.7609, 0.1396, 0.4493], ["O", 0.2481, 0.8675, 0.7025], ["O", 0.1086, 0.1111, 0.9734], ["O", 0.71, 0.3979, 0.9593], ["La", 0.5745, 0.7496, 0.6229], ["La", 0.9015, 0.4013, 0.787], ["O", 0.2911, 0.5738, 0.9512], ["Al", 0.9733, 0.0535, 0.6493], ["O", 0.7264, 0.4714, 0.8789], ["La", 0.9429, 0.0243, 0.5379], ["O", 0.7004, 0.2123, 0.9036], ["O", 0.0889, 0.3831, 0.5666], ["Al", 0.7711, 0.0762, 0.908], ["O", 0.2882, 0.2855, 0.4692], ["Al", 0.2256, 0.735, 0.6271], ["O", 0.4682, 0.7596, 0.953], ["O", 0.255, 0.4405, 0.7912], ["O", 0.5466, 0.55, 0.4792], ["O", 0.9539, 0.5292, 0.6401], ["O", 0.3291, 0.1242, 0.5859], ["O", 0.812, 0.2557, 0.7402], ["O", 0.7768, 0.7404, 0.4695], ["Al", 0.7799, 0.2336, 0.6892], ["O", 0.1517, 0.7435, 0.8032], ["O", 0.916, 0.9211, 0.6701], ["O", 0.4622, 0.7478, 0.6863], ["O", 0.213, 0.7576, 0.4808], ["O", 0.8796, 0.8596, 0.9811], ["O", 0.5735, 0.0422, 0.603], ["O", 0.8718, 0.3769, 0.4438], ["La", 0.9912, 0.7303, 0.4921], ["O", 0.7141, 0.0366, 0.5296], ["La", 0.5443, 0.8453, 0.847], ["Al", 0.3651, 0.6319, 0.6978], ["O", 0.9064, 0.6632, 0.8635], ["O", 0.3942, 0.6842, 0.8716], ["O", 0.5234, 0.1014, 0.4715], ["Al", 0.7331, 0.1806, 0.7783], ["O", 0.5192, 0.8467, 0.5513], ["O", 0.6582, 0.9107, 0.6638], ["Al", 0.627, 0.5636, 0.7804], ["O", 0.2782, 0.613, 0.6542], ["La", 0.9719, 0.3321, 0.624], ["La", 0.6442, 0.3788, 0.5996], ["La", 0.1859, 0.2743, 0.8235], ["O", 0.8647, 0.6106, 0.5383], ["O", 0.0675, 0.2952, 0.758], ["La", 0.2901, 0.8665, 0.5452], ["La", 0.2455, 0.4769, 0.5967], ["Al", 0.2125, 0.8039, 0.7534], ["O", 0.3043, 0.9735, 0.959], ["O", 0.6523, 0.154, 0.684], ["O", 0.3863, 0.8979, 0.4529], ["O", 0.179, 0.1481, 0.8889], ["O", 0.053, 0.7216, 0.9525], ["Al", 0.6592, 0.8221, 0.7661], ["La", 0.9267, 0.3957, 0.5202], ["La", 0.5283, 0.3334, 0.712], ["La", 0.2783, 0.7809, 0.9253], ["O", 0.0083, 0.3584, 0.8444], ["O", 0.6772, 0.3086, 0.4895], ["Al", 0.6474, 0.1485, 0.5018], ["O", 0.6594, 0.4879, 0.736], ["O", 0.5616, 0.7049, 0.7799], ["La", 0.2818, 0.164, 0.6565], ["Al", 0.0747, 0.0734, 0.9182], ["O", 0.8198, 0.3411, 0.5755], ["Al", 0.8202, 0.9568, 0.8232], ["O", 0.7332, 0.83, 0.5779], ["O", 0.9942, 0.1038, 0.6014], ["O", 0.3728, 0.9352, 0.8777], ["O", 0.9635, 0.9074, 0.8349], ["O", 0.9133, 0.1743, 0.6747], ["La", 0.3458, 0.6123, 0.8043], ["Al", 0.6362, 0.9467, 0.5633], ["La", 0.8236, 0.5534, 0.6942], ["O", 0.3466, 0.231, 0.7203], ["La", 0.947, 0.726, 0.7879], ["O", 0.1027, 0.9228, 0.9072], ["O", 0.2129, 0.6818, 0.5778], ["O", 0.5047, 0.3595, 0.9048], ["O", 0.4416, 0.0148, 0.6789], ["Al", 0.3773, 0.8752, 0.675], ["O", 0.0606, 0.8565, 0.7395], ["O", 0.3175, 0.8877, 0.7825], ["O", 0.2686, 0.6605, 0.7387], ["O", 0.1697, 0.0091, 0.5313], ["O", 0.9769, 0.3194, 0.9567], ["O", 0.6041, 0.5764, 0.5866], ["La", 0.1791, 0.9339, 0.8347], ["Al", 0.5838, 0.0418, 0.6579], ["La", 0.4615, 0.361, 0.4976], ["O", 0.9983, 0.8264, 0.5493], ["O", 0.7544, 0.3663, 0.6629], ["O", 0.162, 0.0907, 0.7917], ["O", 0.3799, 0.372, 0.9855], ["O", 0.0921, 0.7879, 0.6451], ["O", 0.0322, 0.5314, 0.4692], ["O", 0.5524, 0.2174, 0.5443], ["Al", 0.4766, 0.163, 0.5873], ["O", 0.7744, 0.7113, 0.6525], ["Al", 0.7843, 0.8437, 0.6812], ["O", 0.397, 0.1796, 0.8373], ["La", 0.5258, 0.5704, 0.9103], ["La", 0.1916, 0.4332, 0.7236], ["Al", 0.6127, 0.297, 0.9356], ["La", 0.9278, 0.7086, 0.601], ["La", 0.6712, 0.6797, 0.5276], ["O", 0.1356, 0.117, 0.4447], ["O", 0.5812, 0.2074, 0.7711], ["O", 0.7394, 0.9826, 0.8677], ["La", 0.9208, 0.8226, 0.9021], ["O", 0.7657, 0.2692, 0.8206], ["O", 0.9714, 0.9354, 0.469], ["O", 0.825, 0.0567, 0.7832], ["O", 0.4861, 0.2608, 0.6296], ["Al", 0.7639, 0.606, 0.8564], ["O", 0.6565, 0.7002, 0.878], ["O", 0.7677, 0.5747, 0.8039], ["O", 0.5334, 0.1975, 0.9661], ["O", 0.3588, 0.3823, 0.5513], ["Al", 0.0922, 0.8823, 0.6871], ["O", 0.3385, 0.844, 0.624]]}, "definitions": "The barrier for holes is the channel's valence edge less the insulator's, and that for electrons is the insulator's conduction edge less the channel's. By our own rule, the glass's valence edge passes over one filled level for every 20 anions, which in oxides usually puts it 0.2 to 0.7 eV under the highest, and with nitrogen can put it further. Its conduction edge passes over up to as many empty levels that are spread over fewer than ten atoms.", "run_times": ["r²SCAN and HSE06 on the channel's crystal in our DFT code (8 atoms): 44 s on 16 vCPUs (Intel Xeon).", "melt, quench and vibrations of the glass with PET-MAD, 6 runs (100 atoms): 806 to 864 s each on 4 vCPUs (Intel Xeon).", "r²SCAN relaxation of the glass in our DFT code, 6 runs (100 atoms): 93 to 363 s each on 16 vCPUs (AMD EPYC, Intel Xeon).", "levels of the glass in our DFT code, once with HSE06 and twice with dielectric-dependent PBE0, 6 runs (100 atoms): 216 to 385 s each on 16 vCPUs (AMD EPYC).", "melt and quench of the insulator on the channel with PET-MAD, 10 runs (229 atoms): 502 to 1,513 s each on 16 vCPUs (AMD EPYC, Intel Xeon).", "r²SCAN relaxation of the stack in our DFT code, 10 runs (229 atoms): 319 to 1,309 s each on 16 vCPUs (AMD EPYC, Intel Xeon)."]}